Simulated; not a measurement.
{"formula": "BeTe", "space_group": "F-43m", "property": "infrared spectrum", "method": {"name": "r²SCAN, from the harmonic vibrations at Γ and the Born charges", "program": "dft", "known_error": "In our tests of r²SCAN on 200 measured infrared and Raman lines of 41 crystals, half of the frequencies were within 1.6% and nine in ten within 7%, soft ones worst, but no intensity was compared with a measurement."}, "notes": ["By symmetry, the optical modes are T2, seen in both Raman and infrared spectra.", "The lines are at their harmonic, transverse frequencies. Stability away from Γ wasn't calculated. Intensities are areas, averaged over directions and for a mole of the formula as it's written. A relative one has the largest as 100. Only the main shares of the kinetic energy are given.", "The values leave out spin–orbit coupling.", "The remaining notes are on the crystal's structure and ground state.", "The gap in r²SCAN is typically 20 to 30% too narrow, by our tests.", "With spin–orbit coupling a gap in r²SCAN is usually too narrow, so it needn't be nearer the real one than the gap without."], "values": {"infrared_active_lines": 1, "strongest_line_cm-1": 456, "its_intensity_km_per_mol": 724, "total_intensity_km_per_mol": 724, "highest_polar_longitudinal_frequency_cm-1": 497, "lines": [{"frequency_cm-1": 456, "symmetry": "T2", "relative_intensity": 100, "raman_active": true, "kinetic_energy": "Be 93%"}]}, "structure": {"cell": {"a": 5.658}, "sites": [["Be", "4a", 0, 0, 0], ["Te", "4c", 0.25, 0.25, 0.25]], "relaxed_in": "r²SCAN", "starting_structure": "a calculated one from the Materials Project"}, "measured": ["The measured highest Raman-active phonon that isn't an LO mode is about 461 cm⁻¹, by Raman scattering, on a film (quoted by Shoker et al., Scientific Reports, 2022).", "A measured frequency includes anharmonicity, which a harmonic one leaves out, and a mode that the measurement doesn't see can lie higher."], "ground_state": {"method": "r²SCAN", "program": "dft", "energy_above_hull_meV_per_atom": 0, "magnetic_order": "none"}, "notes_on_the_results": {"notes": ["The Born charges, as means over directions and each element's atoms, are 1.44 for Be and −1.44 for Te. A flat surface's strongest phonon polariton, at which the permittivity is −1, lies at 492 cm⁻¹."]}, "run_times": {"this_property": ["r²SCAN DFPT Γ-point phonons, permittivity and Born charges with their ground state (2 atoms, 6×6×6 k-mesh, 6×6×6 k-mesh for the field's response in a reduced basis): 18 s on 4 vCPUs (Intel Xeon)."]}}